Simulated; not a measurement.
{"material": "amorphous SiO₂/largely crystalline HfO₂ with an oxide layer of 50% Ge and 50% Ho", "family": "dipole layers between amorphous silica and largely crystalline hafnia", "design": {"dopant": "Ho", "codopant": "Ge", "share": 50}, "added_cations_1e14_per_cm2": {"Ge": 3.63, "Ho": 3.63}, "method": "Learned potentials made this structure. NEP89 quenched the two films, and PET-MAD relaxed them, and then, with every mass set to 25 u, melted the middle of the stack at 5000 K, held it at 3200 K for 4.5 ps, cooled it to 1400 K in 9 ps and then to 100 K, and relaxed it. r²SCAN in our DFT code at 500 eV (PAW, Γ point, dipole correction) then relaxed it for up to 12 steps, towards 0.12 eV/Å. Atoms tagged 0 stayed where the potentials put them, and those tagged 2 moved as one body. The undoped stacks' and crystalline oxides' values were calculated beforehand in our DFT code, with the same PAW files. A threshold shift is the vacuum step of a blank, which is the same stack with a layer of HfO₂, less this stack's. The learned potential is poor for open 4f shells, so it melted Y in place of Ho, and only the DFT relaxation tells the two apart. There Ho is trivalent, with its 4f electrons held in the core, so their levels are left out of the gap.", "check_against_measurements": "This method missed its check: for six elements, differences between mean shifts were 0.32 V off, where 0.25 was allowed and predicting no change gives 0.44. That supports a large change's direction, and not its size. The other quantities are unchecked. No measured shift was compared for Ge. No measured shift was compared for Ho.", "limits": "There is no silicon channel, gate metal or fixed charge, and the layer was put at the interface by hand. The potentials have no explicit long-range electrostatics. PET-MAD's energies favour large dipoles more than r²SCAN's do, so it probably exaggerates differences between layers. The slab's free faces can set its gap. The melt's height is fixed by an assumed volume for each oxide, which the added thickness mostly repeats.", "note": "This is one small glass. Its step scatters from glass to glass by 0.6 to 1.2 V, depending on the layer, so only the mean of many is a prediction. A state's shares are as our DFT code divides it among the atoms, and another division would give other shares.", "caution": "Some of these results are doubtful; see the notes after them.", "zero_of_the_shifts": "The blank only adds HfO₂ to HfO₂, which should shift nothing, yet its vacuum step lies 0.26 ± 0.05 V from that of the stack with no layer, for an unknown cause. So the zero of these shifts is unsure by about that much, and those from the blank were mostly more negative than the measured ones. This layer's mean shift is negative from the blank and positive from the stack with no layer, so the calculation doesn't show which way it moves a threshold.", "threshold_shift_of_all_cells_V": {"mean": -0.225, "standard_error": 0.069, "cells": 126, "mean_from_the_stack_with_no_layer": 0.033}, "r2SCAN": {"vacuum_step_hafnia_less_silica_eV": -2.01, "slab_gap_eV": 3.721, "highest_filled_state_shares": {"O": 0.95, "Si": 0.0, "Hf": 0.02, "Ge": 0.02, "Ho": 0.01}, "lowest_empty_state_shares": {"O": 0.54, "Si": 0.02, "Hf": 0.25, "Ge": 0.17, "Ho": 0.02}, "threshold_shift_V": 0.156, "largest_force_left_eV_per_angstrom": 0.191, "dopants": {"Ge": {"effective_coordination_number": 4.16, "oxygen_bond_angstrom": 1.783, "share_of_its_oxygens_on_Si": 0.13, "share_of_its_oxygens_on_Hf": 0.67}, "Ho": {"effective_coordination_number": 5.32, "oxygen_bond_angstrom": 2.236, "share_of_its_oxygens_on_Si": 0.47, "share_of_its_oxygens_on_Hf": 0.47}}, "Si_O_Si_bridges": 43, "oxygens_on_one_Si": 10, "O_O_bonds": 0}, "structure_from_the_learned_potentials": {"cell_angstrom": [10.5, 10.5, 29.0], "elements": "O O O O O O O O O O Si O O Si O Si O Si Si Si O O Si O Si Si O O O O O O O O O Si Si Si Si O O O O Si Si Si Si O O O O O O Si O Si Si Si O Si Si O O O Si O O O O O O O Hf O O Hf O O O Hf Hf O Hf O Hf Hf Hf Hf O Hf O O Hf O O O Hf Hf Hf O O O O O O O O O O O O Hf Hf O Hf Hf O O O Hf O O Hf O O O O O Hf O O O O O O Hf O O Hf O O O O Hf O Ge Ge O Ho Ge O Ho Ho O Ge O O O Ho O O O O O O O", "tags": "0000001010011001100101110011100000010111111100110101001010111010101111111112112222111122112121221122222111122212112212111111212121221221221122221111111111111111111111", "positions_angstrom": [[5.554, 1.892, 6.169], [6.562, 4.452, 5.661], [10.26, 9.547, 7.607], [0.335, 1.472, 8.725], [4.855, 10.169, 7.534], [3.696, 0.195, 5.193], [2.597, 7.614, 14.753], [0.95, 10.071, 5.28], [1.221, 8.681, 12.077], [6.982, 8.707, 7.635], [5.445, 3.518, 6.464], [1.096, 8.996, 16.476], [8.164, 2.901, 17.045], [2.313, 3.588, 6.097], [0.058, 5.784, 7.872], [4.199, 6.295, 9.351], [5.922, 4.802, 15.184], [0.138, 5.9, 6.258], [1.889, 1.726, 8.329], [6.043, 5.496, 13.708], [4.656, 7.613, 8.439], [2.705, 6.112, 8.544], [1.861, 9.001, 15.024], [7.613, 3.93, 10.113], [2.177, 0.62, 5.653], [10.296, 10.442, 8.935], [8.003, 2.369, 12.438], [2.243, 0.76, 11.878], [10.093, 4.49, 17.891], [8.821, 9.131, 5.576], [3.919, 3.954, 6.006], [5.776, 3.847, 8.053], [0.394, 7.495, 5.908], [2.238, 0.575, 7.262], [6.264, 9.827, 5.393], [5.737, 10.134, 11.375], [7.304, 8.705, 6.021], [3.395, 1.627, 11.043], [1.184, 5.802, 9.133], [10.12, 6.857, 12.901], [8.83, 0.003, 9.613], [5.729, 5.681, 9.559], [3.585, 5.846, 10.843], [2.583, 4.608, 11.311], [7.601, 5.665, 6.104], [6.919, 4.729, 8.857], [8.77, 10.034, 11.172], [4.886, 1.037, 11.266], [7.612, 5.646, 7.726], [4.737, 6.408, 13.721], [9.173, 5.46, 5.657], [10.031, 0.289, 11.942], [2.057, 3.175, 7.645], [10.387, 9.056, 6.064], [0.924, 9.878, 9.953], [5.102, 0.3, 6.05], [7.644, 3.822, 11.773], [5.566, 8.991, 8.399], [1.442, 4.492, 10.099], [1.042, 10.216, 11.558], [8.928, 5.901, 13.395], [7.103, 7.134, 5.566], [8.9, 4.768, 12.218], [1.957, 2.213, 5.231], [0.053, 7.663, 11.546], [1.336, 4.87, 5.747], [5.815, 9.48, 9.899], [9.16, 8.453, 11.194], [3.406, 3.189, 11.426], [0.548, 6.862, 10.229], [2.96, 1.536, 9.499], [7.326, 10.369, 11.794], [4.828, 3.112, 18.537], [8.353, 1.796, 19.898], [8.411, 6.992, 20.173], [1.381, 7.265, 22.275], [10.379, 2.046, 18.31], [8.46, 4.426, 19.752], [8.38, 5.899, 23.75], [10.131, 4.6, 23.379], [4.883, 2.015, 22.278], [4.883, 5.896, 23.747], [10.209, 5.682, 19.622], [8.408, 9.763, 20.036], [1.463, 3.442, 17.711], [8.43, 8.336, 18.576], [6.629, 9.848, 23.377], [6.633, 4.603, 23.378], [1.462, 1.463, 16.279], [6.55, 0.281, 19.664], [6.629, 8.376, 21.985], [1.484, 4.509, 19.528], [1.38, 2.014, 22.279], [1.39, 6.987, 20.14], [1.379, 8.705, 23.8], [8.378, 0.646, 23.754], [4.813, 8.391, 18.147], [10.143, 0.51, 19.66], [10.128, 9.85, 23.378], [3.132, 3.125, 21.993], [10.131, 3.126, 21.991], [8.378, 8.705, 23.797], [4.884, 3.456, 23.804], [2.977, 7.171, 18.134], [8.522, 0.022, 14.797], [3.437, 4.509, 17.854], [4.37, 1.919, 16.096], [4.877, 0.646, 23.749], [10.131, 8.375, 21.988], [3.13, 8.377, 21.987], [1.344, 9.752, 19.64], [8.38, 7.264, 22.272], [3.175, 5.69, 19.626], [9.665, 9.936, 17.789], [4.88, 7.264, 22.273], [3.132, 4.6, 23.38], [1.376, 1.636, 20.279], [1.381, 5.895, 23.748], [4.939, 7.422, 16.432], [6.672, 5.616, 19.594], [7.4, 6.643, 17.911], [10.17, 7.205, 18.223], [1.346, 8.283, 18.339], [9.385, 5.162, 14.767], [8.381, 3.457, 23.804], [0.689, 9.859, 14.306], [10.128, 5.847, 21.792], [4.879, 1.786, 20.142], [8.381, 2.013, 22.279], [6.29, 4.353, 18.044], [1.38, 3.454, 23.807], [3.123, 0.598, 21.793], [4.82, 4.485, 20.053], [3.131, 5.849, 21.793], [10.126, 0.598, 21.794], [3.065, 0.525, 19.728], [4.88, 8.704, 23.801], [6.628, 0.598, 21.793], [10.242, 0.25, 15.827], [5.029, 7.026, 19.761], [1.378, 0.645, 23.752], [6.632, 5.848, 21.79], [6.633, 3.127, 21.99], [3.129, 9.851, 23.378], [9.872, 2.11, 14.65], [8.894, 3.068, 18.589], [8.267, 1.6, 14.038], [3.135, 10.076, 15.129], [0.619, 3.896, 14.217], [3.077, 0.771, 16.518], [5.078, 9.22, 12.47], [7.73, 4.932, 16.426], [4.818, 8.604, 14.448], [6.656, 9.238, 18.265], [6.018, 1.161, 16.136], [6.306, 4.443, 12.475], [6.122, 1.428, 17.94], [3.307, 9.949, 17.786], [3.699, 5.776, 15.718], [4.761, 9.774, 19.856], [1.875, 4.75, 12.744], [1.762, 4.352, 15.941], [6.812, 2.124, 14.895], [2.996, 1.965, 18.243], [5.808, 10.007, 15.817], [7.424, 6.462, 13.705]]}, "structure_after_r2SCAN": {"cell_angstrom": [10.5, 10.5, 29.0], "elements": "O O O O O O O O O O Si O O Si O Si O Si Si Si O O Si O Si Si O O O O O O O O O Si Si Si Si O O O O Si Si Si Si O O O O O O Si O Si Si Si O Si Si O O O Si O O O O O O O Hf O O Hf O O O Hf Hf O Hf O Hf Hf Hf Hf O Hf O O Hf O O O Hf Hf Hf O O O O O O O O O O O O Hf Hf O Hf Hf O O O Hf O O Hf O O O O O Hf O O O O O O Hf O O Hf O O O O Hf O Ge Ge O Ho Ge O Ho Ho O Ge O O O Ho O O O O O O O", "tags": "0000001010011001100101110011100000010111111100110101001010111010101111111112112222111122112121221122222111122212112212111111212121221221221122221111111111111111111111", "positions_angstrom": [[5.554, 1.892, 6.169], [6.562, 4.452, 5.661], [10.26, 9.547, 7.607], [0.335, 1.472, 8.725], [4.855, 10.169, 7.534], [3.696, 0.195, 5.193], [3.134, 7.922, 14.499], [0.95, 10.071, 5.28], [1.392, 8.695, 11.953], [6.982, 8.707, 7.635], [5.445, 3.518, 6.464], [1.582, 9.419, 16.045], [8.774, 3.812, 16.784], [2.313, 3.588, 6.097], [0.058, 5.784, 7.872], [4.219, 6.29, 9.335], [6.164, 5.014, 15.14], [0.138, 5.9, 6.258], [1.889, 1.726, 8.329], [6.384, 5.588, 13.621], [4.656, 7.613, 8.439], [2.77, 6.019, 8.486], [2.352, 9.301, 14.605], [7.728, 3.966, 10.03], [2.177, 0.62, 5.653], [10.296, 10.442, 8.935], [8.187, 2.336, 12.156], [2.301, 0.879, 11.833], [10.814, 5.263, 17.825], [8.821, 9.131, 5.576], [3.919, 3.954, 6.006], [5.776, 3.847, 8.053], [0.394, 7.495, 5.908], [2.238, 0.575, 7.262], [6.264, 9.827, 5.393], [5.759, 10.242, 11.274], [7.304, 8.705, 6.021], [3.447, 1.71, 10.979], [1.234, 5.807, 9.076], [10.407, 6.865, 12.702], [8.822, 0.024, 9.612], [5.739, 5.667, 9.577], [3.587, 5.937, 10.835], [2.625, 4.678, 11.305], [7.601, 5.665, 6.104], [6.919, 4.729, 8.857], [8.793, 10.032, 11.155], [4.972, 1.17, 11.173], [7.612, 5.646, 7.726], [5.227, 6.678, 13.549], [9.173, 5.46, 5.657], [10.007, 0.304, 11.995], [2.057, 3.175, 7.645], [10.387, 9.056, 6.064], [0.877, 9.964, 10.04], [5.102, 0.3, 6.05], [7.86, 3.846, 11.657], [5.566, 8.991, 8.399], [1.431, 4.571, 10.15], [1.094, 10.287, 11.688], [9.364, 5.822, 13.263], [7.103, 7.134, 5.566], [9.142, 4.731, 12.101], [1.957, 2.213, 5.231], [0.208, 7.742, 11.38], [1.336, 4.87, 5.747], [5.904, 9.544, 9.845], [9.244, 8.47, 11.171], [3.469, 3.275, 11.338], [0.662, 6.996, 10.04], [3.005, 1.558, 9.452], [7.341, 10.331, 11.819], [5.484, 3.999, 18.361], [8.988, 2.702, 19.604], [9.049, 7.899, 19.896], [2.053, 8.216, 21.972], [10.974, 2.814, 17.949], [9.086, 5.321, 19.531], [9.053, 6.85, 23.448], [10.803, 5.551, 23.076], [5.555, 2.967, 21.975], [5.555, 6.847, 23.444], [10.862, 6.57, 19.391], [9.071, 10.666, 19.707], [2.138, 4.17, 17.912], [9.086, 9.137, 18.284], [7.301, 10.8, 23.074], [7.306, 5.554, 23.075], [1.914, 1.853, 15.676], [7.162, 1.109, 19.364], [7.302, 9.327, 21.682], [2.182, 5.489, 19.461], [2.052, 2.965, 21.976], [2.054, 7.974, 19.858], [2.052, 9.656, 23.497], [9.051, 1.598, 23.451], [5.461, 9.227, 17.623], [10.754, 1.369, 19.354], [10.801, 10.801, 23.075], [3.804, 4.077, 21.69], [10.803, 4.077, 21.688], [9.05, 9.656, 23.494], [5.556, 4.407, 23.501], [3.622, 8.1, 17.886], [8.935, 0.138, 14.622], [4.096, 5.389, 17.737], [4.766, 2.306, 15.528], [5.55, 1.598, 23.447], [10.803, 9.327, 21.685], [3.803, 9.328, 21.685], [1.968, 10.691, 19.389], [9.052, 8.215, 21.969], [3.904, 6.668, 19.376], [10.418, 10.645, 17.505], [5.552, 8.215, 21.97], [3.804, 5.551, 23.077], [2.042, 2.686, 19.896], [2.054, 6.846, 23.445], [5.531, 7.801, 16.224], [7.332, 6.505, 19.329], [8.096, 7.456, 17.588], [10.836, 8.025, 17.975], [1.984, 9.181, 18.076], [9.91, 5.242, 14.658], [9.054, 4.408, 23.501], [1.203, 10.167, 13.825], [10.8, 6.798, 21.489], [5.586, 2.635, 19.881], [9.053, 2.964, 21.976], [6.945, 5.189, 17.857], [2.052, 4.405, 23.504], [3.795, 1.549, 21.49], [5.501, 5.368, 19.872], [3.803, 6.8, 21.49], [10.799, 1.549, 21.491], [3.701, 1.388, 19.388], [5.552, 9.655, 23.498], [7.3, 1.549, 21.49], [10.751, 0.542, 15.437], [5.715, 7.917, 19.453], [2.05, 1.596, 23.449], [7.305, 6.799, 21.487], [7.306, 4.078, 21.687], [3.801, 10.802, 23.075], [10.235, 2.261, 14.29], [9.522, 3.968, 18.309], [8.666, 1.66, 13.725], [3.634, 10.363, 14.684], [1.157, 3.94, 14.47], [3.505, 1.174, 15.9], [4.965, 9.335, 12.277], [8.105, 5.704, 16.102], [5.305, 8.829, 14.231], [7.316, 10.034, 18.033], [6.37, 1.624, 15.917], [6.574, 4.497, 12.434], [6.635, 2.187, 17.593], [3.68, 10.688, 17.402], [4.135, 6.158, 15.551], [5.334, 10.643, 19.398], [2.049, 4.801, 12.798], [2.39, 4.748, 15.995], [7.33, 2.323, 14.668], [3.741, 2.813, 17.962], [6.022, 10.402, 15.871], [7.87, 6.388, 13.744]]}, "notes_on_the_results": {"known_limit": "Where our DFT code holds a lanthanide's 4f shell in the core, it uses pslibrary's PAW files with an added f projector. That projector was set by agreement with VASP, so a repeat in VASP isn't wholly independent. "}, "run_times": ["melt and quench of 2 cells with the learned potential PET-MAD, 64 runs (166 atoms): 2,345 to 5,804 s each on 4 vCPUs (AMD EPYC, Intel Xeon).", "r²SCAN relaxation in our DFT code, 127 runs (166 atoms): 104 to 1,293 s each on 16 vCPUs (AMD EPYC, Intel Xeon).", "HSE06 single point in our DFT code, 4 runs (166 atoms): 643 to 992 s each on 16 vCPUs (AMD EPYC)."]}